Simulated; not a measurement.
{"formula": "MgZnO2", "space_group": "Pmc2_1", "property": "a dopant's or impurity's charge states, levels and formation energy", "of": {"defect": "B on Mg's site"}, "series": ["Guests on Mg's site in MgZnO2 (Pmc2_1)", "B on Mg's site in different crystals"], "results": {"r²SCAN": {"method": {"name": "r²SCAN supercell at one k-point, searched from several starting structures in PBEsol, corrected for its size, and set against HSE06's band edges, with the energies of the states that are stable or nearly so from a larger supercell of 160 atoms", "program": "VASP 6.6.1 for the supercells and the alignment of the band edges, and our DFT code for the host's permittivities, gap in HSE06 and competing phases, with our own scripts for the search, the relaxations and the size correction", "known_error": "As it's run here, 16 levels of single donors were 0.12 eV from measured ones on average, or 39% of their mean depth. It gave no value for 4 more, which may be the harder ones. The tests of the method as it's run here weren't blind: the calculation, and our rules for which values count, were refined after results on those cases had been seen, though nothing was fitted to them. With earlier builds and no larger supercell, a blind test missed our pass mark on 20 donors, whose depths were 0.15 eV from measured ones on average (75% of the mean depth). Formation energies were checked only for 8 interstitial 3d metals in Si, and were 0.43 eV (16%) from measured ones on average, and mostly too low.", "formation_energies": "They are VASP's, all lowered by 0.10 eV, which is our DFT code's difference from it on single points at a charge of +1, each with its own elements. That is because VASP's PAW files here are lighter."}, "values": {"host_band_gap_in_HSE06_eV": 3.87, "stable_charges": [1, 0], "further_charges_may_be_stable": true, "transition_levels": [{"charges": "+1/0", "rests_on": "a hydrogen-like model with r²SCAN's band mass", "above_valence_band_eV": 3.78, "below_conduction_band_eV": 0.08, "kind": "shallow donor"}], "formation_energy_with_fermi_level_at_valence_band_top_eV": {"+1": -1.89, "0": 1.89}, "formation_energy_with_fermi_level_in_mid_gap_eV": 0.04, "growth_for_these_energies": {"favours_the_defect": "most", "chemical_potentials_from_elements_at_0_K_eV": {"B": -2.01, "Mg": -2.66}, "in_equilibrium_with": ["the phases into which the crystal would decompose, in its place", "elemental Zn", "solid ZnO from the Materials Project", "solid Mg₃(BO₃)₂ from the Materials Project", "solid MgO from the Materials Project"]}}, "bader_charges": {"method": "Bader's partition of r²SCAN's density in our DFT code, on VASP's structures and spins, in units of e. They are usually much smaller than formal charges.", "by_the_cell's_charge": {"+1": {"guest": 2.41, "atom_that_it_replaces": 1.74, "nearest_neighbours": [{"element": "O", "count": 4, "mean_charge": -1.52, "in_the_perfect_crystal": -1.5}]}}}, "second_code": {"method": "Our DFT code repeated the stable states in r²SCAN as single points on VASP's structures and spins, with its own PAW files and its own energies of the elements. It then searched each for a lower electronic state, with the spin free and the atoms held. The structures, the band edges, any change in a larger supercell and any hydrogen-like estimate are taken from the first calculation, so those aren't checked.", "formation_energy_from_the_elements_in_mid_gap": {"VASP_eV": 0.8, "dft_eV": 0.7, "difference_as_percent": -12.9}, "search_by_charge": {"+1": "It found no state more than 0.05 eV lower."}}}, "HSE06": {"method": {"name": "HSE06 supercell at one k-point, with the atoms relaxed from where r²SCAN left them after a search in PBEsol, and corrected for its size, with r²SCAN's changes of energy in a larger supercell of 160 atoms", "program": "Our DFT code, after the semilocal runs in VASP 6.6.1, with our own scripts for the search, the relaxations and the size correction", "known_error": "As it's run here, 19 levels of single donors were 0.10 eV from measured ones on average, or 32% of their mean depth. It gave no value for 1 more, which may be the harder ones. The tests of the method as it's run here weren't blind: the calculation, and our rules for which values count, were refined after results on those cases had been seen, though nothing was fitted to them. With an earlier build of VASP, no larger supercell and the atoms held, a blind test missed our pass mark on 20 donors, whose depths were 0.13 eV from measured ones on average (59% of the mean depth)."}, "values": {"host_band_gap_eV": 3.87, "stable_charges": [1, 0], "further_charges_may_be_stable": true, "transition_levels": [{"charges": "+1/0", "rests_on": "a hydrogen-like model with r²SCAN's band mass", "above_valence_band_eV": 3.78, "below_conduction_band_eV": 0.08, "kind": "shallow donor"}]}}, "DD-RSH-CAM": {"method": {"name": "DD-RSH-CAM supercell at one k-point, with the atoms relaxed from where r²SCAN left them after a search in PBEsol, and corrected for its size, with r²SCAN's changes of energy in a larger supercell of 160 atoms", "program": "Our DFT code, after the semilocal runs in VASP 6.6.1, with our own scripts for the search, the relaxations and the size correction", "known_error": "As it's run here, 20 levels of single donors were 0.15 eV from measured ones on average, or 50% of their mean depth, and mostly too deep. The tests of the method as it's run here weren't blind: the calculation, and our rules for which values count, were refined after results on those cases had been seen, though nothing was fitted to them. With an earlier build of VASP, no larger supercell and the atoms held, a blind test missed our pass mark on 17 donors, whose depths were 0.19 eV from measured ones on average (79% of the mean depth)."}, "values": {"host_band_gap_eV": 5.73, "stable_charges": [1, 0], "further_charges_may_be_stable": true, "transition_levels": [{"charges": "+1/0", "rests_on": "a hydrogen-like model with r²SCAN's band mass", "above_valence_band_eV": 5.65, "below_conduction_band_eV": 0.08, "kind": "shallow donor"}]}}}, "agreement": "The functionals r²SCAN, HSE06 and DD-RSH-CAM agree that this defect can turn positive (a donor level), and that it is stable at a charge of +1 and 0. A level counts here however deep it is, and needn't dope the crystal. Further charges may be stable in each. The one level that can be compared is (+1/0): r²SCAN, HSE06 and DD-RSH-CAM make it shallow by the same hydrogen-like model, and differ by 1% of the gap. These results aren't independent: the hybrids start from r²SCAN's structures and spins, or from each other's, and try no other charge, and r²SCAN takes HSE06's band edges.", "formation_energy_from_the_elements_in_mid_gap": {"about": "The guest comes from its element at 0 K, and any atom that it replaces returns to its own, so no compound limits their chemical potentials. The Fermi level is in the middle of HSE06's gap, and each method has its own lowest charge there. The elements have r²SCAN's structures and magnetic orders in each method, but for weak moments and moves worth under 0.05 eV, and any change that r²SCAN found in a larger supercell is added in each. Unless it's noted otherwise, the r²SCAN and rev-vdW-DF2 values are VASP's, shifted by our DFT code's difference from it on single points in r²SCAN. The HSE06 value comes from the same code and supercells as its levels, with no dispersion forces. The rev-vdW-DF2 value comes from single points in VASP on r²SCAN's structures and spins, at each charge within 0.5 eV of the lowest in r²SCAN. HSE06's and rev-vdW-DF2's formation energies haven't been checked against measurements.", "r²SCAN": {"program": "VASP, shifted towards our DFT code", "charge": 1, "energy_eV": 0.7}, "HSE06": {"program": "our DFT code", "charge": 1, "energy_eV": 0.43, "by_charge_with_fermi_level_at_valence_band_top_eV": {"+1": -1.5}}, "rev-vdW-DF2": {"program": "VASP, shifted towards our DFT code", "charge": 1, "energy_eV": 0.33}, "agreement": {"on_the_sign": "they agree", "spread_eV": 0.37, "spread_as_percent_of_the_mean_size": 76}}, "explaining_quantities": {"about": "These are for the first supercell, and the charges that came out stable, except those whose energy is only an estimate. Each functional relaxes from the last one's structure, and stops once it's predicted to gain under 8 meV more (16 in r²SCAN, after its first step), so distances may be a few hundredths of an Å off its own minimum, or still the last one's. One k-point can split bonds that should be equal, by as much as 6% for a soft centre in a narrow gap, and so a splitting of that size doesn't show a real distortion. A guest's move off its site may be false too. Orbitals are Kohn–Sham ones at the supercell's one k-point, which misses the band edges, and count from that functional's own valence-band top with no correction for the cell's charge, so they aren't transition levels. The nearest atoms needn't all be bonded.", "host_band_edges_on_r²SCAN's_structure_with_the_mean_potentials_aligned": {"r²SCAN": {"valence_band_top_eV": 0.0, "conduction_band_bottom_eV": 2.66}, "HSE06": {"valence_band_top_eV": -0.92, "conduction_band_bottom_eV": 2.95}}, "host_static_permittivity_in_r²SCAN_principal_values": [6.5, 6.9, 7.7], "r²SCAN": {"moments_and_shares": "within VASP's atomic spheres", "nearest_atoms_of_the_replaced_atom_Å": {"O": [1.96, 1.96, 1.97, 1.97]}, "by_charge": {"+1": {"no_atom_moved_in_this_functional": true, "nearest_atoms_Å": {"O": [1.52, 1.53, 1.53, 1.54]}, "guest_off_its_site_Å": 0.04, "largest_move_of_a_host_atom_Å": 0.44, "the_cell's_moment_μB": 0, "highest_filled_orbital": {"eV": -0.1, "percent_on_the_guest": 0}, "lowest_empty_orbital": {"eV": 3.35, "percent_on_the_guest": 1}}}}, "HSE06": {"moments_and_shares": "Hirshfeld's and Voronoi's, in our DFT code", "nearest_atoms_of_the_replaced_atom_Å": {"O": [1.96, 1.96, 1.97, 1.98]}, "by_charge": {"+1": {"nearest_atoms_Å": {"O": [1.53, 1.54, 1.54, 1.54]}, "guest_off_its_site_Å": 0.04, "largest_move_of_a_host_atom_Å": 0.44, "the_cell's_moment_μB": 0, "highest_filled_orbital": {"eV": -0.07, "percent_on_the_guest": 0}, "lowest_empty_orbital": {"eV": 4.6, "percent_on_the_guest": 1}}}}, "DD-RSH-CAM": {"moments_and_shares": "Hirshfeld's and Voronoi's, in our DFT code", "nearest_atoms_of_the_replaced_atom_Å": {"O": [1.96, 1.96, 1.96, 1.97]}, "by_charge": {"+1": {"nearest_atoms_Å": {"O": [1.52, 1.53, 1.53, 1.53]}, "guest_off_its_site_Å": 0.03, "largest_move_of_a_host_atom_Å": 0.44, "the_cell's_moment_μB": 0, "highest_filled_orbital": {"eV": -0.08, "percent_on_the_guest": 0}, "lowest_empty_orbital": {"eV": 6.5, "percent_on_the_guest": 1}}}}}, "structure": {"host": {"relaxed_in": "r²SCAN", "relaxed_by": "our DFT code", "cell": {"a": 3.265, "b": 5.614, "c": 5.153}, "sites": [["Mg", "2a", 0, 0.1706, 0], ["Zn", "2b", 0.5, 0.333, 0.5002], ["O", "2a", 0, 0.1638, 0.6163], ["O", "2b", 0.5, 0.3324, 0.1146]], "starting_structure": "an ordered model of a disordered alloy, made by putting other elements into a structure from the Materials Project or the Crystallography Open Database and relaxing it with the learned potential PET-OMat"}, "defect_in_r²SCAN": {"supercell_vectors_Å": [[-6.529, 5.614, 5.153], [-6.529, 5.614, -5.153], [-6.529, -5.614, 5.153]], "the_16_nearest_atoms_from_the_guest_by_charge_Å": {"+1": [["O", 0.0, -0.01, -1.52], ["O", 1.27, 0.7, 0.49], ["O", -1.27, 0.7, 0.49], ["O", 0.0, -1.45, 0.51], ["Mg", 0.0, -1.86, -2.43], ["Zn", 1.62, 0.91, -2.46], ["Zn", -1.62, 0.92, -2.46], ["Mg", 0.0, -1.83, 2.54], ["Zn", -1.57, 0.89, 2.58], ["Zn", 1.57, 0.89, 2.58], ["Zn", 1.55, 2.75, 0.03], ["Zn", -1.55, 2.75, 0.03], ["Mg", -3.18, -0.01, 0.03], ["Mg", 3.18, -0.01, 0.03], ["Zn", -1.64, -2.74, 0.03], ["Zn", 1.64, -2.74, 0.03]]}}}, "notes": {"on all the methods": ["Charges from +1 to −1 were calculated, in a supercell of 64 atoms whose images lie 10.0 Å apart. There, at one mean-value k-point, away from Γ, VASP relaxed 17 defect structures with PBEsol, and then, with r²SCAN, the best at each charge that the defect held. A relaxation stops, often at its first step in the second functional, once it is predicted to gain under 4 meV more in the first or 8 meV in the second (16 after its first step), and that gain is counted. One that runs out of steps may have up to 50 meV left. The size correction (after Kumagai and Oba) uses a static permittivity of 6.5 to 7.7 by axis. Of the structures in PBEsol, 4 began from random distortions, at a charge of +1. Where PBEsol left other forms near the best there, the lowest few were relaxed in r²SCAN too. That stage found no clearly lower state that is counted.", "At a charge of +1, it has 4 O at 1.53 Å, where Mg had 4 O at 1.97 Å.", "At a charge of −1 the extra electrons spread widely from each of the search's usual starting structures that settled in PBEsol, whose conduction band lies too low. So four distorted starting structures were relaxed again at a k-point where that band lies 1.02 eV higher. The lowest structure that kept those electrons localised was relaxed in r²SCAN at the usual k-point, but gave no such state there. A DX centre isn't ruled out.", "Only the nearest neighbours are listed, so longer bonds may be left out.", "Every value leaves out spin–orbit coupling, which in r²SCAN hardly changes the host's gap.", "The host was relaxed with its symmetry kept. On a coarser k-mesh that both codes took, VASP's gap with the supercell's PAW files differs from our DFT code's in HSE06 by −0.040 eV (−1.0%), and in DD-RSH-CAM by −0.059 eV (−1.0%). The conduction-band bottom is set by our DFT code's gap, so depths below it from VASP's cells would change by as much against VASP's own.", "DD-RSH-CAM's share of exact exchange comes from the electronic permittivity in r²SCAN, and wasn't made self-consistent. Fitted to the screening in the random-phase approximation on r²SCAN's bands, its inverse range is 1.39 Å⁻¹.", "The search can still miss a lower structure. In 91 settled defects of a random sample, twelve further random starting structures at each charge that they held lowered the least energy at some Fermi level by over 0.1 eV in 11, in r²SCAN's first supercell. The median of those falls was 0.4 eV (17% of the gap), and the largest 1.9 eV. Counting unstable charges too, 27 of 424 states fell by over 0.1 eV. This record's values include no such further random structures.", "To scale any error here, 0.1 eV is 2.6% of this crystal's gap in HSE06. The tests and other runs of ours that the methods' notes cite mostly used earlier builds of the programs."], "on r²SCAN": ["Aligned by the mean electrostatic potential, HSE06's valence-band top lies 0.92 eV below r²SCAN's, and its conduction-band bottom 0.29 eV above r²SCAN's, whose gap is 2.66 eV with the supercell's settings. Unless it is said below, a deep level stays put while those edges move, so its depth changes by that edge's shift.", "With r²SCAN, VASP also relaxed the states that are stable or nearly so in a larger supercell, of 160 atoms whose images lie 13.1 Å apart, and corrected them likewise. That changed their energies by −0.02 eV at +1. The results include those changes, while the structures are the first cell's. Any other charge takes the change of the nearest one that was repeated. Counting from the valence-band top, the first cell alone gave (+1/0) shallow, about 0.084 eV from the conduction-band bottom by a hydrogen-like model.", "The level (+1/0) is shallow: no deeper state of its electron was found by a search that began in PBEsol, and a hydrogen-like model with a calculated band mass of 0.3 free-electron masses binds it by roughly 0.084 eV.", "These energies put the crystal 51 meV per atom above its competing phases of other formulas, so it is taken as level with them, which narrows the chemical potentials' range or fixes them.", "O₂ is taken as no richer than at 1000 K and 1 bar, and all else is at 0 K. With the Fermi level less than 1.89 eV above the valence-band top its energy is below zero, so it would form until it had pushed the Fermi level back. No growth is in equilibrium with so unstable a crystal. ", "HSE06 often makes so wide a gap too narrow, by a few tenths of an eV or, in the widest, by over 2 eV, so levels may lie further from one edge or both than is given, and one just inside the true gap may be missed. The edges' error also passes into the formation energies of charged states, and of those with a shallow or localised carrier.", "The chemical potentials rest on energies at 0 K in r²SCAN, by our DFT code, of the elements, the host and any competing phases, each relaxed within its symmetry and searched for lower magnetic states in small cells. Those phases were picked from lists of known and predicted crystals by earlier calculations and learned potentials' estimates, so one may have been missed. Unmeasured cells that seem to be only the host with a little of the guest weren't counted."], "on HSE06": ["Our DFT code then relaxed the perfect cell and two of the defect's structures in HSE06, on the same lattice. The perfect cell's atoms moved by up to 0.01 Å, which gained 0.01 eV, and the defect's structures were given the same moves beforehand. The valence-band top and the gap of 3.87 eV are HSE06's by our DFT code for the crystal's own cell, whose atoms were relaxed likewise, but on a k-mesh and with its symmetry kept. That hardly changed the gap.", "At each structure's end our DFT code searched for a lower electronic state, with the net spin free. The atoms were held in that search, so it can miss a state that is lower only once they have moved. For the states that count it found none more than 0.03 eV lower.", "With r²SCAN, VASP also relaxed the states that are stable or nearly so in a larger supercell, of 160 atoms whose images lie 13.1 Å apart, and corrected them likewise. That changed their energies by −0.02 eV at +1. HSE06 wasn't run in that cell, and its energies at those charges are given the same changes. Any other charge takes the change of the nearest one that was repeated.", "As the Fermi level rises through the gap, the defect's charge goes from +1 to 0. (+1/0) is shallow: no deeper state of its electron was found, and a hydrogen-like model with a calculated band mass of 0.3 free-electron masses binds it by roughly 0.084 eV. No negative state was found to be stable in the gap.", "Counting from the valence-band top, the study from r²SCAN's energies, in the same gap, has (+1/0) shallow, about 0.084 eV from the conduction-band bottom by a hydrogen-like model.", "In HSE06 some of the charge is in a band at a charge of 0, so that state is left out.", "The defect's own relaxation in HSE06 gained 0.01 eV at +1.", "These further numbers aren't settled. A state at a charge of 0 isn't counted, since some of the charge is in a band. If it is counted, then by HSE06's own states, at +1 and 0, (+1/0) lies 0.34 eV inside the conduction band. The energy of so spread an electron depends on the cell. At its one k-point, the perfect crystal's lowest empty level lies 0.88 eV above the conduction-band bottom, and the electron gains up to 0.17 eV by exchange with itself.", "A shallow level's depth isn't the hybrid's own, since the model takes the mass and permittivity that the study in r²SCAN used. HSE06 often makes so wide a gap too narrow, by a few tenths of an eV or, in the widest, by over 2 eV, so levels may lie further from one edge or both than is given, and one just inside the true gap may be missed."], "on DD-RSH-CAM": ["Our DFT code then relaxed the perfect cell and two of the defect's structures in DD-RSH-CAM, on the same lattice. The perfect cell's atoms moved by up to 0.01 Å, which gained 0.01 eV, and the defect's structures were given the same moves beforehand. The valence-band top and the gap of 5.73 eV are DD-RSH-CAM's by our DFT code for the crystal's own cell, whose atoms were relaxed likewise, but on a k-mesh and with its symmetry kept. That widened the gap by 0.01 eV. DD-RSH-CAM's share of exact exchange falls from 100% at short range to 30% at long range, which is the inverse of the crystal's electronic permittivity, and is half way between at 0.3 Å.", "At each structure's end our DFT code searched for a lower electronic state, with the net spin free. The atoms were held in that search, so it can miss a state that is lower only once they have moved. For the states that count it found none more than 0.03 eV lower.", "With r²SCAN, VASP also relaxed the states that are stable or nearly so in a larger supercell, of 160 atoms whose images lie 13.1 Å apart, and corrected them likewise. That changed their energies by −0.02 eV at +1. DD-RSH-CAM wasn't run in that cell, and its energies at those charges are given the same changes. Any other charge takes the change of the nearest one that was repeated.", "As the Fermi level rises through the gap, the defect's charge goes from +1 to 0. (+1/0) is shallow: no deeper state of its electron was found, and a hydrogen-like model with a calculated band mass of 0.3 free-electron masses binds it by roughly 0.084 eV. No negative state was found to be stable in the gap.", "Counting from the valence-band top, the study from r²SCAN's energies, in HSE06's gap of 3.9 eV, has (+1/0) shallow, about 0.084 eV from the conduction-band bottom by a hydrogen-like model.", "In DD-RSH-CAM some of the charge is in a band at a charge of 0, so that state is left out.", "The defect's own relaxation in DD-RSH-CAM gained 0.02 eV at +1.", "These further numbers aren't settled. A state at a charge of 0 isn't counted, since some of the charge is in a band. If it is counted, then by DD-RSH-CAM's own states, at +1 and 0, (+1/0) lies 0.05 eV below the conduction-band bottom. The energy of so spread an electron depends on the cell. At its one k-point, the perfect crystal's lowest empty level lies 0.90 eV above the conduction-band bottom, and the electron gains up to 0.57 eV by exchange with itself.", "A shallow level's depth isn't the hybrid's own, since the model takes the mass and permittivity that the study in r²SCAN used. In our tests on oxides of Zn, Cd or main-group metals, DD-RSH-CAM's gap was usually wider than the measured one, in nine of them by 0.7 eV on average. So this gap may be too wide, and levels may lie nearer one edge or both than is given."]}, "run_times": ["HSE06 single point, with a search for lower states, in our DFT code (64 atoms): 159 s on 8 vCPUs (AMD EPYC).", "HSE06 relaxation, with a search for lower states, in our DFT code, 3 runs (64 atoms): 133 to 998 s each on 8 vCPUs (AMD EPYC, Intel Xeon).", "HSE06 band edges of the host in our DFT code (8 atoms): 12 s on 16 vCPUs (AMD EPYC).", "HSE06 relaxation of the host's own cell in our DFT code (8 atoms): 16 s on 8 vCPUs (AMD EPYC).", "HSE06 band edges of the host in our DFT code (8 atoms): 24 s on 8 vCPUs (AMD EPYC).", "DD-RSH-CAM single point, with a search for lower states, in our DFT code (64 atoms): 240 s on 8 vCPUs (AMD EPYC).", "DD-RSH-CAM relaxation, with a search for lower states, in our DFT code, 3 runs (64 atoms): 191 to 1,617 s each on 8 vCPUs (AMD EPYC, Intel Xeon).", "DD-RSH-CAM band edges of the host in our DFT code (8 atoms): 14 s on 16 vCPUs (AMD EPYC).", "DD-RSH-CAM relaxation of the host's own cell in our DFT code (8 atoms): 81 s on 8 vCPUs (Intel Xeon).", "DD-RSH-CAM band edges of the host in our DFT code (8 atoms): 54 s on 8 vCPUs (Intel Xeon).", "HSE06 single point of a reference in our DFT code, 2 runs (2 to 12 atoms): 20 to 24 s each on 8 vCPUs (AMD EPYC).", "r²SCAN single point, with a search for lower states, in our DFT code, 2 runs (64 atoms): 27 to 29 s each on 8 vCPUs (AMD EPYC).", "r²SCAN single point of a reference in our DFT code, 2 runs (2 to 12 atoms): 4 s each on 8 vCPUs (AMD EPYC)."]}